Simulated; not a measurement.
{"formula": "Ti3TaO8", "space_group": "P2", "property": "relaxed structure and formation energy", "method": {"name": "r²SCAN", "program": "dft", "known_error": "On oxides and halides in our tests, it missed measured formation enthalpies by 0.07 eV per atom and volumes by 1% on average. Its competing phases and elements may have used any of our builds. Put on one zero, their energies agreed within 0.13 meV per atom in nine of ten, but about one magnetic run in fifty ended in another state."}, "notes": ["A learned potential took the relaxation's first steps, and DFT finished it. No distortion of lower symmetry was looked for, except any that an order of spins or orbitals brings, so the crystal may be unstable against one.", "The values with spin–orbit coupling rest on a further run, with no atom moved and the spins started along c. All the others leave it out.", "The hull is built from a list of measured and predicted phases of these elements, in the same method. Most of those were relaxed by a learned potential and then loosely by DFT, which in a few left the potential's cell as it was.", "In our tests the cohesive energies of 22 transition metals missed by 0.4 eV per atom on average, and a compound carries its elements' errors in proportion.", "A label such as Ti1 counts that element's sites, in the structure's order.", "The formation energy is relative to ω-Ti (lower in r²SCAN than its usual form), bcc Ta and O₂ molecules.", "Our list of phases has no other structure of this formula, so none was compared.", "Its gap is called direct or indirect in the zone of the magnetic cell, which is twice as large as the crystal's primitive cell and folds its bands.", "r²SCAN can choose the wrong magnetic order, or give one to a crystal that really has none."], "caution": "Some of these results are doubtful; see the notes after them.", "structure": {"cell": {"a": 4.617, "b": 5.564, "c": 4.988, "beta": 90.76}, "sites": [["Ti", "1a", 0, 0, 0], ["Ti", "1b", 0, 0.6887, 0.5], ["Ti", "1c", 0.5, 0.526, 0], ["Ta", "1d", 0.5, 0.1855, 0.5], ["O", "2e", 0.2294, 0.9699, 0.6635], ["O", "2e", 0.2327, 0.7263, 0.1651], ["O", "2e", 0.2714, 0.2283, 0.167], ["O", "2e", 0.2755, 0.4697, 0.6683]], "relaxed_in": "r²SCAN", "before_relaxation": {"source": "a guess, made by putting other elements into another crystal's structure, and relaxing or resizing it with learned potentials", "space_group": "P2", "cell": {"a": 4.591, "b": 5.56, "c": 4.975, "beta": 90.38}, "sites": [["Ti", "1a", 0, 0, 0], ["Ti", "1b", 0, 0.6867, 0.5], ["Ti", "1c", 0.5, 0.5208, 0], ["Ta", "1d", 0.5, 0.1869, 0.5], ["O", "2e", 0.2286, 0.9679, 0.6668], ["O", "2e", 0.231, 0.7294, 0.1684], ["O", "2e", 0.2699, 0.2297, 0.1659], ["O", "2e", 0.2711, 0.469, 0.6666]]}}, "values": {"formation_energy_eV_per_atom": -3.238, "energy_above_hull_meV_per_atom": 7, "cohesive_energy_eV_per_atom": 6.97, "band_gap_eV": 0.24, "gap_is_direct": false, "least_direct_gap_eV": 0.38, "density_g_per_cm3": 5.87, "volume_Å3_per_atom": 10.68, "magnetic_order": "antiferromagnetic", "kind_of_order_is_decided_in_this_method": false, "net_moment_μB_per_formula_unit": 0.0, "formation_energy_with_spin_orbit_eV_per_atom": -3.237, "band_gap_with_spin_orbit_eV": 0.24, "dimensions_of_bonding": 3, "is_polar": true, "nearest_neighbours_Å": {"Ti–O": 1.86, "Ta–O": 1.92}, "neighbours": {"Ti1, Ti2 and Ti3": "6 O at 1.86 to 2.14 Å [TiO₆ octahedron, uneven bonds, angles 78 to 107°]", "Ta": "6 O (2 at 1.92, 2 at 1.97 and 2 at 2.07 Å) [TaO₆ octahedron, angles 80 to 103°]", "O1": "1 Ta at 1.92 Å and 2 Ti at 2.00 and 2.05 Å", "O2": "3 Ti (1 at 1.86, 1 at 2.01 and 1 at 2.03 Å)", "O3 and O4": "2 Ti at 1.94 to 2.14 Å and 1 Ta at 1.97 to 2.07 Å"}, "shortest_distances_of_other_pairs_Å": {"Ti–Ti": 3.04, "Ti–Ta": 3.13}, "lowest_mixture_of_other_formulas": [{"formula": "Ti2TaO6", "space_group": "P4_2/mnm", "share_of_atoms": 0.692, "formation_energy_eV_per_atom": -3.216, "structure_is_by_analogy": true}, {"formula": "Ti15TaO32", "space_group": "P-4m2", "share_of_atoms": 0.308, "formation_energy_eV_per_atom": -3.312, "structure_is_by_analogy": true}], "energy_above_that_mixture_meV_per_atom": 7}, "notes_on_the_results": {"notes": ["In r²SCAN+U the crystal comes out ferromagnetic instead.", "Through their 6 O, Ti1 and Ti2 each share edges with 2 Ti, and corners with 4 Ti (Ti–O–Ti 127 to 132°) and 4 Ta. Through its 6 O, Ti3 shares edges with 2 Ta, and corners with 8 Ti (Ti–O–Ti 127 to 132°). Through its 6 O, Ta shares edges with 2 Ti, and corners with 8 Ti.", "The relaxed crystal is itself among the listed phases, one built by analogy with a form of Ti₃SnO₈.", "The magnetic order is undecided, since the lowest states are too close to rank with confidence.", "In its magnetic order, a distortion strains the crystal by up to 0.3% and shifts atoms by up to 0.07 Å, which is averaged out in the structure that is given. Before that averaging, Ti2 has 6 O at 1.90 to 2.07 Å; Ti1 has 6 O at 1.92 to 2.04 Å.", "In r²SCAN, a gap as narrow as this crystal's is often half the real one, or less."]}, "run_times": {"relaxation_and_ground_state": ["The learned potential PET-MAD, first guess at the structure, which DFT may not use (12 atoms): 12 s on 4 vCPUs (Intel Xeon).", "r²SCAN single point, 2 runs (12 atoms): 18 s (200 k-points, light settings) and 20 s (72 k-points, spin-polarised) on 4 vCPUs (AMD EPYC).", "r²SCAN single point, 15 runs (spin-polarised): from 8 s (12 atoms, 200 k-points, light settings) to 8.2 min (24 atoms, 648 k-points) on 16 vCPUs, summing to 19 min.", "r²SCAN relaxation, 6 runs (spin-polarised): from 39 s (12 atoms, 300 k-points, 6 steps) to 2.7 min (24 atoms, 175 k-points, 9 steps) on 16 vCPUs, summing to 11 min.", "r²SCAN single point with band energies, 4 runs (24 atoms, spin-polarised): from 19 s (4×4×4 k-mesh, bands at 15 k-points) to 2.6 min (384 k-points, bands at 258 k-points) on 16 vCPUs (AMD EPYC), summing to 5.9 min.", "r²SCAN+SOC single point with band energies (24 atoms, 4×4×4 k-mesh, bands at 15 k-points): 4.0 min on 16 vCPUs (AMD EPYC).", "Together these used 11 vCPU-hours."]}}